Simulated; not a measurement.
{"material": "amorphous Si₉₄B₆ oxynitride with 76% N", "family": "silicate glasses and oxynitrides", "design": {"base": "Si", "second": "B", "second_percent": 6, "third": null, "third_percent": 0, "fourth": null, "fourth_percent": 0, "nitrogen": 76}, "nominal_atomic_percent": {"B": 2.47, "N": 44.69, "O": 14.11, "Si": 38.72}, "method": "One cell of this glass, which learned potentials quenched from the melt and DFT then relaxed. One cell's values scatter about the glass's. Springs kept the hot anions from pairing. So fast a quench leaves more disorder than a real glass has, and the composition may really crystallise or unmix. VASP then calculated the cells in r²SCAN+rVV10 at one k-point, without spin. A cell counts as relaxed if no force is over 0.15 eV/Å. A learned potential proposes how the ions follow a strain or a field, and directions in which it slides are pinned. That can leave one cell's modulus a fifth too high. The moduli are Voigt's averages, an upper bound. Neighbours are counted within 1.32 times the cation's usual distance to its three nearest anions, and their means are over the cations. The mean bond length averages each kind of bond's median. The formation energy is from the elements' crystals and molecules, whose runs had their own cutoff and k-meshes, with no correction. The electrons' responses are plain r²SCAN's. The spectrum is of independent electrons on a finer mesh, with the empty bands raised by HSE06's shift. Tauc's line is fitted where α is 30,000 to 200,000 per cm, and no gap is given where it ends well below the cells' lowest transitions. The index is at 633 nm, from ε∞ in a finite field, with that spectrum's dispersion.", "check_against_measurements": {"summary": "Against measurements on dense films and bulk glasses of oxides and oxynitrides, this method's mean error, and its root-mean-square error in a change, were: density 1% low and 5% (45 cases); Young's modulus 18% low and 21% (29 cases); index 1% high and 3% (34 cases); dielectric constant κ 3% low and 37% (76 cases); Tauc gap 13% low and 23% (31 cases, and 1 with no value). Over amorphous materials of all sorts, they were 1% high and 2% for 50 bond lengths, and 1% high and 13% for 53 coordination numbers. No formation energy or thermal conductivity was compared.", "properties": {"density": {"bar": "met", "least_change_taken_as_resolved": "12%"}, "Young's modulus": {"bar": "missed, with an error in a change of 21% (23% among films), against a bar of 11% and 64% for predicting no change", "least_change_taken_as_resolved": "26%"}, "refractive index": {"bar": "missed, with an error in a change of 4.1% among films, against a bar of 3.5% and 19% for predicting no change", "least_change_taken_as_resolved": "7%"}, "dielectric constant κ": {"bar": "missed, with an error in a change of 37% (45% among films), against a bar of 15% and 90% for predicting no change", "least_change_taken_as_resolved": "45%"}, "Tauc gap": {"bar": "missed, with an error in a change of 23%, against a bar of 9% and 39% for predicting no change", "least_change_taken_as_resolved": "26%"}, "mean bond length": {"bar": "missed, with an error in a change of 2.7% among films, against a bar of 2% and 22% for predicting no change", "least_change_taken_as_resolved": "4%"}, "mean coordination number": {"bar": "missed, with an error in a change of 13% (15% among films), against a bar of 10% and 69% for predicting no change", "least_change_taken_as_resolved": "17%"}}}, "caution": "Some of these results are doubtful; see the notes after them.", "atoms_in_the_cell": {"B": 2, "N": 46, "O": 14, "Si": 40}, "density_g_per_cm3": 2.816, "youngs_modulus_gpa": 201.272, "mean_coordination": 3.952, "mean_bond_length_angstrom": 1.708, "formation_energy_ev_per_atom": -1.387, "bulk_modulus_gpa": 134.97, "shear_modulus_gpa": 80.415, "failures": [], "structure_from_the_learned_potential": {"cubic_cell_side_angstrom": 10.593, "positions_angstrom": {"B": [[7.411, 7.751, 3.797], [3.347, 6.749, 2.783]], "N": [[1.758, 0.613, 4.782], [0.277, 6.173, 0.033], [8.06, 0.359, 5.505], [10.245, 0.503, 6.662], [3.847, 7.989, 8.113], [3.462, 5.526, 3.556], [8.583, 9.911, 9.205], [0.148, 8.692, 1.374], [3.043, 9.712, 1.177], [8.314, 7.621, 0.353], [5.501, 0.806, 0.848], [6.169, 8.287, 9.004], [6.532, 8.833, 4.352], [7.236, 3.563, 8.523], [8.216, 8.679, 6.505], [2.505, 6.865, 1.571], [4.201, 0.043, 9.12], [2.323, 6.934, 5.649], [4.259, 0.062, 3.708], [10.123, 2.28, 4.305], [4.611, 2.77, 7.938], [0.622, 4.711, 5.54], [4.77, 1.951, 5.141], [8.676, 7.804, 3.139], [8.918, 4.587, 10.472], [1.132, 6.876, 7.766], [6.923, 1.503, 2.983], [4.955, 6.652, 5.666], [1.655, 9.31, 6.442], [1.219, 2.462, 6.679], [3.366, 4.287, 5.992], [3.148, 0.714, 6.804], [9.769, 2.171, 8.967], [6.714, 6.474, 3.928], [8.822, 7.061, 8.598], [4.201, 7.858, 3.115], [8.821, 3.222, 6.171], [4.57, 2.84, 2.598], [6.135, 4.081, 5.93], [0.576, 4.343, 8.882], [2.09, 3.105, 3.845], [0.79, 3.237, 0.89], [1.179, 0.899, 2.189], [8.094, 1.716, 0.166], [7.692, 5.786, 6.559], [9.953, 6.962, 5.591]], "O": [[10.272, 9.447, 4.592], [0.308, 6.457, 2.903], [9.085, 4.999, 3.934], [3.279, 4.423, 1.245], [2.085, 1.98, 8.951], [5.338, 3.448, 10.474], [8.126, 10.038, 1.565], [4.74, 6.642, 0.094], [2.006, 8.997, 3.437], [5.302, 5.431, 8.552], [2.738, 5.735, 9.62], [5.66, 9.88, 6.787], [0.926, 0.358, 10.499], [3.252, 1.69, 0.482]], "Si": [[6.403, 5.707, 5.453], [1.033, 1.75, 3.637], [9.8, 3.896, 4.899], [0.835, 7.09, 1.505], [3.279, 3.95, 2.862], [7.91, 8.408, 9.377], [5.386, 7.575, 4.276], [1.245, 10.019, 1.277], [7.571, 4.084, 6.906], [3.546, 1.439, 8.258], [9.608, 6.562, 3.893], [0.804, 6.281, 6.126], [0.723, 2.757, 8.289], [8.398, 3.108, 9.728], [5.569, 3.833, 8.903], [1.456, 1.776, 0.705], [6.957, 9.682, 5.79], [3.51, 9.407, 2.828], [1.871, 3.577, 5.555], [3.578, 0.747, 5.147], [1.388, 0.653, 6.53], [8.931, 8.627, 1.623], [4.064, 0.132, 0.23], [4.77, 2.401, 0.986], [3.528, 5.828, 5.27], [5.38, 1.592, 3.543], [5.003, 6.967, 9.075], [4.993, 9.334, 8.201], [0.034, 4.325, 10.571], [8.715, 7.087, 6.862], [2.407, 7.925, 7.119], [7.206, 0.861, 1.491], [1.24, 5.868, 9.063], [9.21, 1.614, 5.69], [9.357, 9.828, 5.934], [3.367, 5.872, 0.501], [9.072, 0.754, 9.683], [1.284, 9.492, 4.789], [4.723, 3.235, 6.243], [9.075, 6.316, 10.126]]}}, "structure_relaxed_by_dft": {"cubic_cell_side_angstrom": 10.589, "positions_angstrom": {"B": [[7.406, 7.758, 3.775], [3.342, 6.741, 2.793]], "N": [[1.748, 0.612, 4.776], [0.278, 6.173, 0.029], [8.046, 0.372, 5.527], [10.24, 0.513, 6.656], [3.849, 7.988, 8.109], [3.463, 5.516, 3.557], [8.603, 9.895, 9.188], [0.147, 8.686, 1.375], [3.04, 9.701, 1.176], [8.316, 7.62, 0.35], [5.494, 0.807, 0.864], [6.172, 8.281, 8.999], [6.525, 8.838, 4.342], [7.235, 3.555, 8.517], [8.204, 8.675, 6.491], [2.508, 6.853, 1.571], [4.209, 0.041, 9.113], [2.324, 6.933, 5.645], [4.243, 0.066, 3.705], [10.12, 2.286, 4.307], [4.612, 2.772, 7.938], [0.62, 4.71, 5.531], [4.769, 1.938, 5.148], [8.673, 7.799, 3.13], [8.917, 4.584, 10.467], [1.131, 6.871, 7.761], [6.928, 1.496, 2.996], [4.957, 6.644, 5.685], [1.666, 9.313, 6.443], [1.202, 2.468, 6.674], [3.365, 4.282, 5.989], [3.134, 0.744, 6.798], [9.77, 2.174, 8.983], [6.707, 6.479, 3.929], [8.821, 7.057, 8.59], [4.197, 7.852, 3.126], [8.825, 3.232, 6.172], [4.56, 2.826, 2.603], [6.134, 4.078, 5.934], [0.584, 4.34, 8.878], [2.089, 3.099, 3.843], [0.815, 3.249, 0.904], [1.175, 0.901, 2.177], [8.086, 1.704, 0.168], [7.695, 5.782, 6.547], [9.947, 6.961, 5.587]], "O": [[10.26, 9.446, 4.597], [0.314, 6.445, 2.901], [9.074, 5.001, 3.931], [3.312, 4.416, 1.236], [2.072, 1.971, 8.946], [5.355, 3.44, 10.473], [8.108, 10.03, 1.557], [4.75, 6.644, 0.095], [1.999, 8.996, 3.441], [5.306, 5.425, 8.556], [2.739, 5.742, 9.612], [5.652, 9.874, 6.779], [0.928, 0.348, 10.484], [3.25, 1.689, 0.471]], "Si": [[6.403, 5.701, 5.443], [1.026, 1.75, 3.624], [9.794, 3.901, 4.89], [0.842, 7.085, 1.504], [3.279, 3.943, 2.862], [7.913, 8.403, 9.373], [5.382, 7.575, 4.292], [1.244, 10.011, 1.275], [7.571, 4.088, 6.906], [3.546, 1.442, 8.26], [9.608, 6.563, 3.89], [0.803, 6.279, 6.118], [0.713, 2.756, 8.28], [8.382, 3.108, 9.735], [5.571, 3.828, 8.903], [1.455, 1.775, 0.685], [6.951, 9.68, 5.777], [3.508, 9.396, 2.827], [1.869, 3.574, 5.55], [3.562, 0.748, 5.144], [1.381, 0.671, 6.526], [8.928, 8.626, 1.62], [4.068, 0.124, 0.231], [4.763, 2.407, 0.99], [3.531, 5.825, 5.272], [5.379, 1.583, 3.551], [5.004, 6.963, 9.069], [4.998, 9.329, 8.198], [0.04, 4.315, 10.567], [8.712, 7.087, 6.856], [2.404, 7.923, 7.115], [7.199, 0.862, 1.498], [1.238, 5.867, 9.058], [9.197, 1.622, 5.687], [9.347, 9.83, 5.938], [3.375, 5.87, 0.497], [9.054, 0.755, 9.667], [1.278, 9.488, 4.796], [4.72, 3.228, 6.24], [9.072, 6.309, 10.122]]}}, "notes_on_the_results": {"known_limit": "Over the 6 cells of amorphous Si₉₄B₆ oxynitride with 76% N, 3 of the 15 B atoms have only two neighbours. The learned potential's fast quench often leaves such atoms, so boron's coordination here, and the properties that depend on it, needn't be a real glass's."}, "run_times": ["melt and quench on the learned potential PET-MAD-S 1.6 (with VASP's single points, to correct its pressure), 6 runs (97 to 102 atoms): 3,613 to 8,077 s each on 4 vCPUs (AMD EPYC, Intel Xeon).", "r²SCAN+rVV10 relaxation in VASP, 6 runs (97 to 102 atoms): 187 to 370 s each on 16 vCPUs (AMD EPYC).", "r²SCAN response to a field in VASP, 4 runs (97 to 102 atoms): 851 to 1,135 s each on 16 vCPUs (AMD EPYC).", "r²SCAN+rVV10 force constants in VASP, 4 runs (97 to 102 atoms): 332 to 491 s each on 16 vCPUs (AMD EPYC, Intel Xeon).", "r²SCAN+rVV10 elastic constants in VASP, 6 runs (97 to 102 atoms): 403 to 699 s each on 16 vCPUs (AMD EPYC, Intel Xeon).", "HSE06 levels in VASP, 4 runs (97 to 102 atoms): 95 to 148 s each on 16 vCPUs (AMD EPYC).", "r²SCAN optical spectrum in VASP, 4 runs (97 to 102 atoms): 318 to 503 s each on 16 vCPUs (AMD EPYC)."]}